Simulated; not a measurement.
{"formula": "Rb3ZnH5", "space_group": "I4/mcm", "property": "Bader charges", "method": {"name": "r²SCAN, with Bader's analysis of the density", "program": "our DFT code", "known_error": "In our tests on over 100 crystals, our DFT code's and VASP's mean charges of an element differed by 0.01 e in the median, and by about 0.3 e at most, in perchlorates, where our DFT code's match a calculation with all the electrons."}, "notes": ["Sites are numbered by element in the order of the structure's list, and are given only where an element's atoms differ by 0.05 e or more.", "A Bader charge is not an oxidation state: in a salt it's usually smaller, and in an alloy it also counts how the atoms share the space.", "Our own script averages the atoms' charges, and gives any maximum of the density on a bond between two like atoms of a non-metal or metalloid to those atoms.", "The remaining notes are on the crystal's structure and ground state.", "The gap in r²SCAN is typically 20 to 30% too narrow, by our tests."], "structure": {"cell": {"a": 7.833, "c": 11.616}, "sites": [["Rb", "4a", 0, 0, 0.25], ["Rb", "8h", 0.1787, 0.6787, 0], ["Zn", "4b", 0, 0.5, 0.25], ["H", "4c", 0, 0, 0], ["H", "16l", 0.1201, 0.6201, 0.334]], "relaxed_in": "r²SCAN", "starting_structure": "a calculated one from the Materials Project"}, "values": {"mean_charges_e": {"Rb": 0.8, "Zn": 0.59, "H": -0.6}, "charges_of_unlike_sites_e": {"H1": -0.76, "H2": -0.56}, "mean_basin_volumes_Å3": {"Rb": 29.1, "Zn": 17.4, "H": 14.7}}, "ground_state": {"method": "r²SCAN", "program": "our DFT code", "energy_above_hull_meV_per_atom": 0, "magnetic_order": "none"}, "run_times": {"this_property": ["Our DFT code, r²SCAN single point with Bader charges (18 atoms, 5×5×5 k-mesh): 12 s on 4 vCPUs (AMD EPYC)."]}}